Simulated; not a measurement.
{"formula": "LaBiOTe2", "space_group": "P4/nmm", "property": "orbital make-up of the electronic states", "method": {"name": "r²SCAN+rVV10, with Löwdin's projections of the states", "program": "our DFT code", "known_error": "In our tests on 61 crystals, our DFT code and VASP agreed within 0.05 eV on a centre and 1 point on a share nine times in ten, but another choice of orbitals often changes a share by 10 to 60% of itself, and typically moves a centre by 0.1 eV, or by 0.3 for an early metal's d and 0.7 for a metal's p."}, "notes": ["Our DFT code projects the states on free atoms' orbitals, made orthogonal by Löwdin's method, and our own script averages over energy, so counts and shares are approximate.", "A shell's centre is the mean energy of the middle 80% of its filled states, over all its element's atoms, and its marks are the means around their 10% and 90% points. Its count includes its share of the bonds, so a formally empty shell has one too.", "What a shell has below the lowest energy that is counted, as in the 2s bands of N, O and F, is left out, so its count can be short.", "Energies are from the valence-band top, and states are counted down to −12 eV, or −17 for Bi 6s and Te 5s. A shell may have gaps between its marks, so its centre is a mean and needn't be a level. Weight in a distant band can pull a mark far out, and the centre too.", "The shares of the highest filled and the lowest empty state are means over any states that are degenerate with them. Those within 0.3 eV can differ, since a flatter band nearby can outweigh that state.", "The rest of the states lies in shells that aren't named, such as most elements' outer s, or in no orbital, as between the atoms. Most metals' empty p shells aren't projected on, so their neighbours' counts and shares take in part of that weight.", "The d shell of La is wide enough to take in part of the neighbours' states, so its weight in the filled states can be too high.", "The f shell of La is empty in the free atom, so its count is mixed in from other states, and its weight in the filled states depends much on the projection.", "These states are calculated without spin–orbit coupling, which would split Bi 6p and Te 5p, and could mix or swap the make-up of the band edges.", "The remaining notes are on the crystal's structure and ground state.", "The ground state's two gaps alone don't show whether spin–orbit coupling has inverted the bands.", "Without spin–orbit coupling, the gap in r²SCAN+rVV10 of a compound of Pb, Bi or Po can be far wider than the real one, as it is in PbTe and Bi₂Te₃.", "With spin–orbit coupling a gap in r²SCAN+rVV10 is usually too narrow, unless the bands are inverted, so it needn't be nearer the real one than the gap without."], "structure": {"origin_choice": 2, "cell": {"a": 4.283, "c": 15.827}, "sites": [["La", "2c", 0.25, 0.25, 0.0721], ["Bi", "2c", 0.25, 0.25, 0.6375], ["O", "2a", 0.75, 0.25, 0], ["Te", "2c", 0.25, 0.25, 0.4049], ["Te", "2c", 0.25, 0.25, 0.8173]], "relaxed_in": "r²SCAN+rVV10", "starting_structure": "a calculated one from the Alexandria database"}, "values": {"filled_shells": {"La 5d": {"electrons_per_atom": 1.3, "centre_eV": -3.06, "lower_mark_eV": -5.6, "upper_mark_eV": -1.0}, "La 4f": {"electrons_per_atom": 0.2, "centre_eV": -2.28, "lower_mark_eV": -3.6, "upper_mark_eV": -0.6}, "Bi 6s": {"electrons_per_atom": 1.9, "centre_eV": -10.79, "lower_mark_eV": -12.8, "upper_mark_eV": -4.6}, "Bi 6p": {"electrons_per_atom": 2.5, "centre_eV": -3.41, "lower_mark_eV": -8.4, "upper_mark_eV": -1.5}, "O 2p": {"electrons_per_atom": 4.7, "centre_eV": -3.01, "lower_mark_eV": -3.7, "upper_mark_eV": -1.9}, "Te 5s": {"electrons_per_atom": 1.8, "centre_eV": -10.32, "lower_mark_eV": -12.3, "upper_mark_eV": -7.9}, "Te 5p": {"electrons_per_atom": 4.4, "centre_eV": -1.75, "lower_mark_eV": -4.0, "upper_mark_eV": -0.4}}, "shares_within_0.3_eV_of_the_valence_band_top_percent": {"Te 5p": 84, "O 2p": 4, "La 5d": 4, "Bi 6s": 3, "Bi 6p": 2, "La 4f": 1, "the rest": 2}, "shares_within_0.3_eV_of_the_conduction_band_bottom_percent": {"Bi 6p": 64, "Te 5p": 23, "La 5d": 4, "Te 5s": 3, "La 4f": 1, "Bi 6s": 1, "O 2p": 1, "the rest": 3}, "shares_of_the_highest_filled_state_percent": {"Te 5p": 86, "O 2p": 9, "La 5d": 3, "La 4f": 1, "the rest": 2}, "shares_of_the_lowest_empty_state_percent": {"Bi 6p": 66, "Te 5p": 23, "La 5d": 6, "La 4f": 2, "O 2p": 1, "the rest": 2}}, "ground_state": {"method": "r²SCAN+rVV10", "program": "our DFT code", "energy_above_hull_meV_per_atom": 66, "magnetic_order": "none"}, "run_times": {"this_property": ["Our DFT code, r²SCAN+rVV10 single point with density of states (10 atoms, 147 k-points, 676-point k-mesh for the density of states): 18 s on 16 vCPUs (AMD EPYC)."]}}